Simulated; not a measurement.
{"formula": "Ti3Sn7O20", "space_group": "Cmmm", "property": "point defect", "of": {"defect": "interstitial H"}, "method": {"name": "DD-RSH-CAM supercell at one k-point, with the atoms held where r²SCAN left them after a search in PBEsol, and corrected for its size", "program": "Our DFT code for the hybrid's energies, with VASP 6.6.1 for the search and the defect's orbitals, our DFT code for the band gap and the permittivities, and pydefect 0.10.1 for the correction", "known_error": "This sort of defect wasn't checked systematically, but donors' levels deeper than 0.1 eV were 0.4 eV from measured ones on average, and anion vacancies' 0.2 eV. Those checks against measurement, and any on this hybrid's levels in the notes, took its energies from VASP, and weren't repeated with our DFT code's, which are used here."}, "notes": ["Charges from +1 to −1 were calculated, in a supercell of 120 atoms whose images lie 9.4 Å apart. There, at one mean-value k-point, away from Γ, VASP relaxed eleven defect structures with PBEsol, and then, with r²SCAN, the best at each charge that the defect held. A relaxation stops, often at its first step in the second functional, once it is predicted to gain under 4 meV more in the first or 8 meV in the second, and that gain is counted. One that runs out of steps may have up to 50 meV left. The size correction (after Kumagai and Oba) uses a static permittivity of 20 to 23 by axis.", "Only its likeliest places were calculated, so a lower one may have been missed. Only the nearest neighbours are listed, so longer bonds may be left out.", "The remaining notes are on the crystal's structure and ground state.", "The gap in r²SCAN is typically 20 to 30% too narrow, by our tests."], "structure": {"cell": {"a": 6.657, "b": 6.662, "c": 15.678}, "sites": [["Ti", "2a", 0, 0, 0], ["Ti", "4l", 0, 0.5, 0.2995], ["Sn", "2c", 0.5, 0, 0.5], ["Sn", "4k", 0, 0, 0.1993], ["Sn", "4k", 0, 0, 0.3975], ["Sn", "4l", 0, 0.5, 0.0995], ["O", "4h", 0.1942, 0, 0.5], ["O", "4i", 0, 0.2972, 0], ["O", "8n", 0, 0.3088, 0.2032], ["O", "8n", 0, 0.3092, 0.3955], ["O", "8o", 0.1912, 0, 0.0959], ["O", "8o", 0.2029, 0, 0.2987]], "relaxed_in": "r²SCAN", "starting_structure": "a calculated one from the Materials Project"}, "values": {"host_band_gap_eV": 5.1, "stable_charges": [1, 0], "further_charges_may_be_stable": true, "transition_levels": [{"charges": "+1/0", "above_valence_band_eV": 3.77, "below_conduction_band_eV": 1.33}]}, "ground_state": {"method": "r²SCAN", "program": "our DFT code", "energy_above_hull_meV_per_atom": 30, "magnetic_order": "none"}, "notes_on_the_results": {"notes": ["VASP then ran DD-RSH-CAM on three of the defect's structures and on the perfect cell, with the atoms held. Those are the states that were stable in r²SCAN or might become so, and the hybrid hasn't tested any other charge. The valence-band top is the perfect cell's highest level, moved by r²SCAN's step from its k-point to the true top, and the gap of 5.1 eV is DD-RSH-CAM's by our DFT code. These values leave out spin–orbit coupling, which hardly changes the ground state's gap. DD-RSH-CAM's share of exact exchange falls from 100% at short range to 21% at long range, which is the inverse of the crystal's electronic permittivity, and is half way between at 0.3 Å. Where a band edge is made of d levels whose shell isn't full, DD-RSH-CAM's gap can be far too wide: by 1 to 3 eV in the monoxides from MnO to NiO (Liu et al., 2020, J. Phys.: Condens. Matter 32, 015502). In our tests it is 0.7 eV too wide in TiO₂, whose shell is empty, and in LiCoO₂, whose cobalt has no moment, it is 6.5 eV where HSE06 gives 4.2. Our DFT code then ran each of VASP's DD-RSH-CAM supercells again, with its own PAW files, starting from VASP's spins, and sought no other spin. The hybrid's energies and forces, the potentials for its size corrections and the perfect cell's levels are all our DFT code's. VASP's runs give only the shapes and heights of the defect's orbitals, which decide whether a state counts, and the atoms' shares of the spin.", "As the Fermi level rises through the gap, the defect's charge goes from +1 to 0. (+1/0) lies 3.77 eV above the valence-band top and 1.33 eV below the conduction-band bottom. No negative state was found to be stable in the gap (but no starting structure put a second electron into the first one's distortion).", "Counting from the valence-band top, the study from r²SCAN's energies, in HSE06's gap of 3.7 eV, has (+1/0) at 3.18 eV. That puts (+1/0) 0.52 eV below HSE06's conduction-band bottom. That study's energy at a charge of 0 isn't plain r²SCAN's, whose self-interaction tends to spread a carrier. The trapped electron's energy is taken from its orbital, as calculated in the same structure without that carrier.", "At a charge of +1, it has 1 O at 1.00 Å. At a charge of 0, with one unpaired electron and 89% of the atoms' spin on one Ti, it has 1 O at 0.99 Å.", "With self-interaction taken out, the study in r²SCAN traps an electron 0.52 eV from the conduction-band bottom, at a charge of 0. Methods can differ by half an eV or more on such a carrier, even on one structure."]}, "run_times": {"this_property": ["Our DFT code, r²SCAN DFPT permittivity and Born charges with their ground state (30 atoms, 50 k-points, further k-points of its own for the field's response): 46 s on 16 vCPUs (AMD EPYC).", "Our DFT code, RPA@r²SCAN dielectric matrix at one q-point with its ground state (30 atoms, 4 k-points, 1,450 empty bands, 150 eV screening cutoff): 64 s on 16 vCPUs (AMD EPYC).", "Our DFT code, DD-RSH-CAM single point (30 atoms, 36 k-points): 2.9 min on 16 vCPUs (AMD EPYC).", "Our DFT code, DD-RSH-CAM's screened stand-in single point with band energies (30 atoms, 36 k-points, bands at 2 k-points): 3.4 min on 16 vCPUs (AMD EPYC).", "Our DFT code, r²SCAN single point (30 atoms, 32 k-points): 15 s on 4 vCPUs (Intel Xeon 6975P-C).", "Our DFT code, HSE06 single point with band energies (30 atoms, 36 k-points, bands at 2 k-points): 78 s on 16 vCPUs (AMD EPYC 9R45).", "Our DFT code, r²SCAN single point with band energies (30 atoms, 50 k-points, bands at 4 k-points): 11 s on 4 vCPUs (AMD EPYC 9R45).", "Our DFT code, r²SCAN DFPT Γ-point phonons, permittivity and Born charges with their ground state (30 atoms, 50 k-points, further k-points of its own for the field's response): 5.3 min on 4 vCPUs (AMD EPYC 9R45).", "pydefect, finite-size charge corrections, 20 runs: 2 to 9 s each on 4 vCPUs, summing to 68 s.", "Our DFT code, DD-RSH-CAM single point of a supercell, 4 runs (1 k-point): from 7.0 min (121 atoms) to 29 min (121 atoms, spin-polarised) on 4 vCPUs (Intel Xeon), summing to 51 min.", "Its runs, timed or not, include those on the perfect crystal, and the semilocal search for the defect's structures."]}}